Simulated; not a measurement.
{"formula": "Mg2Pd4Cu3", "space_group": "C2/m", "property": "plasma frequency and Fermi velocity", "method": {"name": "r²SCAN", "program": "The DFT code and BoltzTraP2 26.3.1", "known_error": "In our tests on 28 metals, its plasma frequencies missed the measured ones by 13% in the median and were mostly too high, most of all in the magnets Fe and FeSn, at 1.7 and 2.6 times the measured."}, "notes": ["BoltzTraP2 interpolated the bands from 1214 irreducible k-points. The sums over the Fermi surface are at 300 K, without spin–orbit coupling. The plasma frequency is Drude's, unscreened. All electrons are taken to have one mean free path λ, which isn't calculated. Correlations that make electrons heavier are left out."], "values": {"plasma_frequency_eV": 5.66, "rms_fermi_velocity_1e5_m_per_s": 7.77, "resistivity_times_mean_free_path_1e-16_ohm_m2": 12.8, "lowest_plasma_frequency_eV": 5.07, "highest_plasma_frequency_eV": 6.42, "resistivity_times_mean_free_path_along_best_axis_1e-16_ohm_m2": 10.6, "resistivity_times_mean_free_path_along_worst_axis_1e-16_ohm_m2": 15.2}, "structure": {"cell": {"a": 8.217, "b": 3.947, "c": 8.076, "beta": 104.43}, "sites": [["Mg", "4i", 0.3228, 0, 0.7772], ["Pd", "4i", 0.0175, 0, 0.339], ["Pd", "4i", 0.3394, 0, 0.1134], ["Cu", "2a", 0, 0, 0], ["Cu", "4i", 0.344, 0, 0.4483]], "relaxed_in": "r²SCAN", "starting_structure": "a calculated one from the Alexandria database"}, "ground_state": {"method": "r²SCAN", "program": "dft", "energy_above_hull_meV_per_atom": 58, "magnetic_order": "none"}, "notes_on_the_results": {"notes": ["The plasma frequency is 6.42 eV at 10° from [10−1], 5.40 at 11° from [101] and 5.07 along b, with a root mean square of 5.66. On their own k-mesh, these sums have 0.29 states per eV and atom at the Fermi level.", "The resistivity times λ is 10.6 × 10⁻¹⁶ Ω m² at 5° from [10−1], 13.6 at 6° from [101] and 15.2 along b, with a harmonic mean of 12.8."]}, "run_times": {"this_property": ["r²SCAN single point with band energies, 6 runs (9 atoms, 384 k-points): from 9 s (bands at 164 k-points) to 19 s (bands at 320 k-points) on 16 vCPUs (AMD EPYC), summing to 1.7 min.", "BoltzTraP2, band interpolation and Boltzmann transport, 3 runs (9 atoms, 5 bands): from 9 s (164 irreducible k-points) to 16 s (1,214 irreducible k-points) on 4 vCPUs (Intel Xeon), summing to 35 s.", "Together these used 29 vCPU-minutes."]}}